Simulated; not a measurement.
{"formula": "Ga2GeTe", "space_group": "I-42d", "property": "refractive index and optical absorption", "method": {"name": "r²SCAN+rVV10 by independent particles, moved to HSE06's gap, without excitons, local fields, phonons or spin–orbit coupling", "program": "dft", "known_error": "In our tests on 54 crystals with direct gaps over 1.2 eV, it missed the refractive index measured below the gap by 3% on average, while Abbe numbers were about a quarter too high, and absorption near the edge was often only half the measured."}, "notes": ["If p, d or f levels of Te form a band edge, spin–orbit coupling mixes them, which can shrink the spread between polarisations.", "The onsets share the error of HSE06's gap. In our tests on 150 semiconductors to which it gave 1 to 4 eV, HSE06 missed the measured gap by 0.3 eV on average, and was up to about 1 eV too narrow in ionic ones.", "The remaining notes are on the crystal's structure and ground state.", "Without spin–orbit coupling, a narrow gap in r²SCAN+rVV10 of a compound of Sb, Te, Hg or Tl can be too wide as well as too narrow.", "With spin–orbit coupling a gap in r²SCAN+rVV10 is usually too narrow, so it needn't be nearer the real one than the gap without."], "caution": "Some of these results are doubtful; see the notes after them.", "structure": {"cell": {"a": 5.934, "c": 11.883}, "sites": [["Ga", "8d", 0.2056, 0.25, 0.125], ["Ge", "4a", 0, 0, 0], ["Te", "4b", 0, 0, 0.5]], "relaxed_in": "r²SCAN+rVV10", "starting_structure": "a calculated one from the Alexandria database"}, "values": {"refractive_index_at_long_wavelengths": 3.53, "electronic_permittivity": 12.5, "refractive_index_at_589_nm": 4.62, "refractive_index_at_589_nm_by_polarisation": {"across c": 4.59, "along c": 4.68}, "birefringence_at_long_wavelengths": 0.023, "birefringence_at_589_nm": 0.096, "abbe_number": null, "onset_of_direct_absorption_at_1_per_μm_eV": 1.23, "onset_above_band_gap_eV": 0.1, "onset_of_direct_absorption_at_10_per_μm_eV": 2.13, "direct_absorption_at_589_nm_per_μm": 9.2, "efficiency_of_an_ideal_solar_cell_0.5_μm_thick_by_direct_absorption_percent": 29.6}, "ground_state": {"method": "r²SCAN+rVV10", "program": "dft", "energy_above_hull_meV_per_atom": 0, "magnetic_order": "none"}, "notes_on_the_results": {"notes": ["Every transition is moved up by 0.36 eV, which makes the least direct gap 1.13 eV, as in HSE06. That is also its band gap.", "The transition across r²SCAN+rVV10's least direct gap, at Γ, is allowed: its Kane energy 2|p|²/m is 11 eV, as a mean over polarisations (17 across c and 0.00 along c). That is summed over the 2 transitions within about 0.03 eV of the lowest. Another strong transition lies only 0.10 eV higher, and isn't counted.", "Some polarisation reaches 1 per μm at 1.19 eV, and at 1.29 eV all of them do, a spread of 0.09 eV. By axis, it is first reached at 1.19 eV across c and 1.29 eV along c.", "Up to 8 eV, the mean ε₂, smoothed, has peaks of 16 at 2.5 eV and 20 at 4.5 eV.", "Light of 589 nm lies above the direct gap, so the index there is the real part of a complex one, which we haven't tested and which can change fast with the wavelength. The mean index rises by 0.0076 from 656 to 486 nm, for an Abbe number of 476.5, which doesn't count, since the crystal absorbs at or near those wavelengths.", "Sunlight (AM1.5G) offers 43.3 mA/cm² above the band gap of 1.13 eV, of which a film 500 nm thick on a mirror, with no reflection at its front, absorbs 38.4. With only the radiative loss of a perfect absorber with that gap, a film's efficiency would be 29.6%.", "Spin–orbit coupling, which is left out, narrows the least direct gap by 0.19 eV, and may move the onsets by as much. The absorption at 589 nm could then be much stronger."]}, "run_times": {"this_property": ["HSE06 single point with band energies (8 atoms, 75 k-points, bands at 3 k-points): 44 s on 16 vCPUs (AMD EPYC).", "r²SCAN+rVV10 single point with independent-particle optics, 2 runs (8 atoms, 147 k-points): 23 s (1 k-point for the optics, 13 empty bands) and 4.5 min (39 empty bands) on 4 vCPUs (AMD EPYC).", "Together these used 31 vCPU-minutes."]}}